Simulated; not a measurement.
{"formula": "Sr2InSn", "space_group": "P4/mmm", "property": "orbital make-up of the electronic states", "method": {"name": "r²SCAN, with Löwdin's projections of the states", "program": "our DFT code", "known_error": "In our tests on 61 crystals, our DFT code and VASP agreed within 0.05 eV on a centre and 1 point on a share nine times in ten, but another choice of orbitals often changes a share by 10 to 60% of itself, and typically moves a centre by 0.1 eV, or by 0.3 for an early metal's d and 0.7 for a metal's p."}, "notes": ["Our DFT code projects the states on free atoms' orbitals, made orthogonal by Löwdin's method, and our own script averages over energy, so counts and shares are approximate.", "A shell's centre is the mean energy of the middle 80% of its filled states, over all its element's atoms, and its marks are the means around their 10% and 90% points. Its count includes its share of the bonds, so a formally empty shell has one too.", "Energies are from the Fermi level, and states are counted down to −17 eV. A shell may have gaps between its marks, so its centre is a mean and needn't be a level. Weight in a distant band can pull a mark far out, and the centre too.", "Densities of states are of both spins, and are converged to about 5%, except beside narrow peaks and in dips. Those at the Fermi level are averaged over about 0.1 eV, so beside a steep edge they take in its tail.", "The rest of the states lies in shells that aren't named, such as most elements' outer s, or in no orbital, as between the atoms. Most metals' empty p shells aren't projected on, so their neighbours' counts and shares take in part of that weight.", "The empty d shell of Sr is projected on for the shares, and not for the counts.", "The d shell of Sr is wide enough to take in part of the neighbours' states, so its weight at the Fermi level can be too high.", "These states are calculated without spin–orbit coupling, which would split In 5p and Sn 5p."], "values": {"filled_shells": {"In 5s": {"electrons_per_atom": 1.7, "centre_eV": -5.31, "lower_mark_eV": -6.0, "upper_mark_eV": -2.8}, "In 5p": {"electrons_per_atom": 2.5, "centre_eV": -1.43, "lower_mark_eV": -3.5, "upper_mark_eV": -0.3}, "Sn 5s": {"electrons_per_atom": 1.7, "centre_eV": -7.06, "lower_mark_eV": -7.7, "upper_mark_eV": -4.7}, "Sn 5p": {"electrons_per_atom": 3.5, "centre_eV": -1.63, "lower_mark_eV": -3.0, "upper_mark_eV": -0.5}}, "states_at_the_fermi_level_per_eV_per_atom": 0.44, "mean_states_per_eV_per_atom_in_ranges_from_the_fermi_level": {"−1.5 to 0 eV": 0.56, "−0.3 to 0 eV": 0.41, "0 to 0.3 eV": 0.5, "0 to 1.5 eV": 0.62}, "shares_at_the_fermi_level_percent": {"Sr 4d": 34, "In 5p": 32, "Sn 5p": 24, "In 5s": 2, "Sn 5s": 2, "the rest": 6}, "states_at_the_fermi_level_per_eV_per_atom_of_its_element": {"Sr 4d": 0.3, "In 5s": 0.042, "In 5p": 0.57, "Sn 5s": 0.035, "Sn 5p": 0.43}}, "structure": {"cell": {"a": 5.722, "c": 4.058}, "sites": [["Sr", "2e", 0, 0.5, 0.5], ["In", "1a", 0, 0, 0], ["Sn", "1c", 0.5, 0.5, 0]], "relaxed_in": "r²SCAN", "starting_structure": "a calculated one from the Alexandria database"}, "ground_state": {"method": "r²SCAN", "program": "our DFT code", "energy_above_hull_meV_per_atom": 115, "magnetic_order": "none"}, "notes_on_the_results": {"notes": ["Within 1.5 eV of the Fermi level the density of states, per eV and atom and averaged over about 0.1 eV, is highest (0.88) at the lower end of that range. Within 1.5 eV of the Fermi level it is lowest (0.37) at −0.85 eV.", "The remaining notes are on the crystal's structure and ground state.", "Another structure of this formula, one from Alexandria in space group P2_1/m, lies 105 meV per atom below the crystal."]}, "run_times": {"this_property": ["Our DFT code, r²SCAN single point with density of states, 2 runs (4 atoms, 324 k-points, 2,304-point k-mesh for the density of states): 25 to 51 s each on 4 vCPUs (Intel Xeon).", "Of these, the runs added for the analysis of the shells (methods run: r²SCAN) used 1.7 vCPU-minutes.", "Of these, the runs added for the analysis of the Fermi level (methods run: r²SCAN) used 3.4 vCPU-minutes.", "A calculation may also rest on runs that weren't added for it."]}}